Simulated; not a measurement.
{"formula": "K2CaCd2O4", "space_group": "C2/m", "property": "effective masses", "method": {"name": "r²SCAN without spin–orbit coupling or phonons, as the bare bands' conductivity masses, averaged over each edge's carriers at 300 K", "program": "The DFT code and BoltzTraP2 26.3.1", "known_error": "We have no test on bands as narrow as its holes', whose masses depend strongly on the functional, and whose real carriers often hop as small polarons, while in our tests the electrons' masses of 12 semiconductors were 8% off HSE06's."}, "notes": ["A carrier's mass is the harmonic mean over directions.", "The distance to the next band is the least at one k-point, among the states within 0.1 eV of the edge.", "Coordinates of k are in the reciprocal axes of the conventional cell.", "The remaining notes are on the crystal's structure and ground state.", "The gap of an oxide of Zn, Cd, In or tetravalent Sn in r²SCAN is often half the real one."], "values": {"electron_mass_mₑ": 0.52, "electron_masses_by_direction_mₑ": {"at 18° from the normal to the ab plane": 0.31, "at 18° from a": 0.72, "along b": 0.82}, "electron_density_of_states_mass_mₑ": 0.55, "effective_density_of_conduction_states_at_300_K_per_cm3": 1e+19, "conduction_bottom_at": "Γ", "distance_to_the_next_conduction_band_eV": 2.39, "hole_mass_mₑ": 4.0, "hole_masses_by_direction_mₑ": {"along [10−1]": 2.8, "along b": 4.8, "at 21° from the normal to the ab plane": 5.4}, "hole_density_of_states_mass_mₑ": 5.7, "effective_density_of_valence_states_at_300_K_per_cm3": 3.4e+20, "valence_top_at": "near k = (0.27, 0, 0.28)", "distance_to_the_next_valence_band_eV": 0.0}, "structure": {"cell": {"a": 12.537, "b": 3.616, "c": 8.794, "beta": 127.43}, "sites": [["K", "4i", 0.1843, 0, 0.7959], ["Ca", "2a", 0, 0, 0], ["Cd", "4i", 0.3742, 0, 0.6248], ["O", "4i", 0.2167, 0, 0.3217], ["O", "4i", 0.4356, 0, 0.1122]], "relaxed_in": "r²SCAN", "starting_structure": "a calculated one from the Alexandria database"}, "ground_state": {"method": "r²SCAN", "program": "dft", "energy_above_hull_meV_per_atom": 22, "magnetic_order": "none"}, "run_times": {"this_property": ["r²SCAN single point with band energies, 2 runs (9 atoms, 60 k-points): 7 s (bands at 1 k-point) and 17 s (bands at 104 k-points) on 4 vCPUs (Intel Xeon).", "r²SCAN single point with band energies, 4 runs (9 atoms, 60 k-points): from 9 s (bands at 257 k-points) to 10 s (bands at 320 k-points) on 16 vCPUs (Intel Xeon), summing to 38 s.", "BoltzTraP2, band interpolation and Boltzmann transport (9 atoms, 5 bands, 619 irreducible k-points): 8 s on 4 vCPUs (AMD EPYC).", "Together these used 12 vCPU-minutes."]}}